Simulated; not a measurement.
{"material": "amorphous Be₀.₇La₀.₃O₁.₁₅ on GaN", "family": "amorphous insulators on GaN and silicon carbide", "design": {"channel": "GaN", "host": "Be", "guest": "La", "share": 0.3, "nitrogen": 0}, "what": "one cell of amorphous Be₀.₇La₀.₃O₁.₁₅", "formula": "Be42La18O69", "method": "Quenched from the melt with the learned potential PET-MAD, which also gave the vibrations, and relaxed with its cell in r²SCAN (our DFT code). The gap with vibrations is from one snapshot, so its difference from the gap at rest is noisy. A gap is at Γ. It passes over one filled level for every 20 anions, and up to as many empty ones that are spread over fewer than ten atoms. The optical permittivity is from r²SCAN in VASP.", "check_against_measurements": {"summary": "Barriers for holes were compared with 18 photoemission values from three groups, mostly of simple oxides on GaN. A change of insulator within one group's values was 0.63 eV off, against 1.03 eV for predicting no change, but among the metal oxides alone it was hardly better than predicting no change. Barriers for electrons failed the same check (1.6 eV off, no better than no change), and oxynitrides, the interface's own dipole and the other properties are unchecked.", "properties": {"barrier for holes": {"bar": "missed, with an error in a change of 0.63 eV, where 0.5 was allowed and predicting no change gives 1.03", "least_change_taken_as_resolved": "0.65 eV"}}, "failed": {"barrier for electrons": "an error in a change of 1.63 eV, against a bar of 0.50 and 1.60 for predicting no change"}}, "known_limit": "Against 12 measured cases on GaN and SiC, ten of this method's conduction edges were within about 0.8 eV, as often high as low. MgO's was about 3 eV too low, and that of an oxide of Al and Ti 1.5 eV too high. So a change in the barrier for electrons between insulators was no better than predicting none.", "caveats": ["By our own rule, a cell is partly crystallised if its cations' strongest Bragg peak is over half a perfect crystal's. Glassy ones have 0.15 to 0.4 of it, and some lie between.", "The hybrid's gaps of these glasses can miss those of real films by about 2 eV either way. Silica's is 9.9 eV against a measured 8.9 (Afanas'ev and Stesmans, 2000), and MgO's barriers on GaN are 2.3 eV for holes and 0.1 for electrons, against a measured 1.2 and 2.8 (Supardan and colleagues, 2019)."], "quench_ps": 13.8, "partly_crystallised": false, "density_g_cm3": 4.518, "optical_permittivity_zz": 3.464, "gap_ev": {"r2scan": 4.416, "hse06": 5.557, "dielectric_dependent_pbe0": 6.663, "dielectric_dependent_pbe0_with_vibrations": 6.74}, "cations": {"Be": {"anions_around": 3.548, "median_bond_angstrom": 1.6}, "La": {"anions_around": 7.778, "median_bond_angstrom": 2.541}}, "largest_force_left_ev_angstrom": 0.032, "structure_from_learned_potential": {"lattice_angstrom": [[11.353, 0.0, 0.0], [0.0, 11.353, 0.0], [0.0, 0.0, 11.353]], "sites_fractional": [["O", 0.1043, 0.7492, 0.0533], ["O", 0.1256, 0.3347, 0.95], ["Be", 0.8137, 0.9741, 0.8095], ["O", 0.725, 0.5499, 0.6228], ["O", 0.0514, 0.7964, 0.3038], ["Be", 0.8053, 0.8213, 0.4818], ["O", 0.3358, 0.0448, 0.6008], ["La", 0.8033, 0.3924, 0.4969], ["O", 0.2174, 0.4303, 0.3761], ["Be", 0.5163, 0.0079, 0.1478], ["O", 0.0634, 0.3718, 0.2098], ["Be", 0.7768, 0.1905, 0.7417], ["O", 0.4714, 0.0426, 0.7861], ["Be", 0.4751, 0.3416, 0.4515], ["O", 0.7109, 0.8232, 0.0291], ["Be", 0.05, 0.9233, 0.3738], ["O", 0.3845, 0.7177, 0.9865], ["Be", 0.8352, 0.5918, 0.3281], ["Be", 0.182, 0.8674, 0.0877], ["O", 0.3564, 0.7216, 0.5071], ["Be", 0.6121, 0.1994, 0.5695], ["Be", 0.3259, 0.0488, 0.0496], ["Be", 0.7991, 0.16, 0.9581], ["Be", 0.1351, 0.7324, 0.2074], ["O", 0.2173, 0.4559, 0.6074], ["O", 0.3578, 0.6046, 0.729], ["Be", 0.3646, 0.8127, 0.0927], ["O", 0.13, 0.9145, 0.4979], ["O", 0.508, 0.2874, 0.3235], ["Be", 0.9316, 0.3893, 0.7323], ["Be", 0.2508, 0.4121, 0.9215], ["O", 0.1413, 0.5953, 0.2373], ["O", 0.9702, 0.4818, 0.6121], ["O", 0.2953, 0.9183, 0.0058], ["O", 0.6076, 0.4095, 0.8343], ["O", 0.6339, 0.6778, 0.8667], ["La", 0.2285, 0.7469, 0.8341], ["O", 0.2932, 0.4681, 0.0399], ["Be", 0.4178, 0.9599, 0.6777], ["Be", 0.1871, 0.9983, 0.9444], ["Be", 0.6638, 0.866, 0.6599], ["La", 0.341, 0.6281, 0.3243], ["O", 0.9479, 0.4653, 0.8484], ["La", 0.0636, 0.5379, 0.0372], ["La", 0.8733, 0.6513, 0.7675], ["Be", 0.6117, 0.2097, 0.3588], ["Be", 0.0004, 0.137, 0.5975], ["O", 0.6951, 0.8988, 0.4271], ["O", 0.3554, 0.2728, 0.513], ["O", 0.487, 0.8685, 0.1313], ["O", 0.0297, 0.0531, 0.3178], ["O", 0.0984, 0.9822, 0.0574], ["O", 0.7583, 0.7809, 0.6138], ["La", 0.3574, 0.3415, 0.19], ["Be", 0.6089, 0.981, 0.4867], ["La", 0.6581, 0.8026, 0.2313], ["O", 0.3374, 0.3687, 0.8117], ["O", 0.7369, 0.2787, 0.9559], ["O", 0.5443, 0.6844, 0.371], ["O", 0.688, 0.9378, 0.773], ["La", 0.1116, 0.227, 0.3927], ["O", 0.9133, 0.8869, 0.8381], ["La", 0.0662, 0.1858, 0.0796], ["O", 0.6534, 0.1564, 0.6911], ["Be", 0.911, 0.7688, 0.291], ["Be", 0.6794, 0.6716, 0.5995], ["La", 0.2381, 0.1829, 0.747], ["O", 0.5946, 0.3276, 0.5378], ["Be", 0.7152, 0.6889, 0.9788], ["La", 0.679, 0.3748, 0.165], ["O", 0.2132, 0.1881, 0.2133], ["Be", 0.5944, 0.033, 0.7191], ["O", 0.8646, 0.6554, 0.9757], ["O", 0.9244, 0.2077, 0.51], ["O", 0.7383, 0.2537, 0.3253], ["O", 0.3935, 0.0761, 0.164], ["O", 0.0643, 0.321, 0.7247], ["O", 0.0516, 0.7256, 0.6829], ["O", 0.1437, 0.9683, 0.8198], ["La", 0.5277, 0.485, 0.6638], ["O", 0.5583, 0.9428, 0.6071], ["Be", 0.0161, 0.9556, 0.7772], ["Be", 0.5822, 0.5619, 0.3191], ["Be", 0.3989, 0.7177, 0.648], ["Be", 0.2193, 0.017, 0.5187], ["O", 0.9408, 0.4883, 0.3546], ["O", 0.3791, 0.8333, 0.726], ["O", 0.8291, 0.108, 0.8367], ["O", 0.9202, 0.9028, 0.4725], ["Be", 0.2715, 0.4922, 0.737], ["Be", 0.4908, 0.7171, 0.4886], ["O", 0.2569, 0.1264, 0.9615], ["Be", 0.074, 0.4032, 0.8408], ["O", 0.8725, 0.4552, 0.1223], ["O", 0.4243, 0.4731, 0.4699], ["Be", 0.0105, 0.9378, 0.5621], ["O", 0.1727, 0.5165, 0.8394], ["O", 0.5073, 0.3349, 0.0579], ["O", 0.8095, 0.3225, 0.7303], ["Be", 0.2998, 0.0928, 0.2628], ["Be", 0.3555, 0.139, 0.498], ["O", 0.2863, 0.0773, 0.3963], ["Be", 0.8187, 0.5882, 0.0989], ["O", 0.6013, 0.1148, 0.4619], ["O", 0.8572, 0.7028, 0.4159], ["La", 0.0565, 0.6742, 0.4992], ["O", 0.1371, 0.1369, 0.5716], ["La", 0.5232, 0.2211, 0.8981], ["La", 0.9159, 0.86, 0.0488], ["La", 0.5364, 0.863, 0.9152], ["Be", 0.692, 0.0583, 0.0999], ["La", 0.493, 0.5464, 0.9802], ["La", 0.825, 0.0586, 0.3461], ["O", 0.6381, 0.0277, 0.2205], ["Be", 0.2979, 0.4129, 0.4972], ["O", 0.8239, 0.0939, 0.0747], ["O", 0.8642, 0.664, 0.2069], ["Be", 0.0904, 0.4224, 0.6345], ["Be", 0.7332, 0.3609, 0.8462], ["O", 0.7102, 0.5187, 0.3328], ["O", 0.4896, 0.5205, 0.2246], ["O", 0.6782, 0.5888, 0.0796], ["Be", 0.1189, 0.4734, 0.2931], ["O", 0.5461, 0.6962, 0.6098], ["O", 0.9736, 0.0198, 0.6639], ["O", 0.261, 0.7998, 0.1927], ["O", 0.8475, 0.8838, 0.2402], ["O", 0.5838, 0.0591, 0.0149], ["Be", 0.9434, 0.4308, 0.2327]]}, "structure_after_r2scan": {"lattice_angstrom": [[11.234, -0.026, 0.076], [-0.026, 11.215, 0.11], [0.076, 0.11, 11.621]], "sites_fractional": [["O", 0.1077, 0.7524, 0.055], ["O", 0.1152, 0.3389, 0.9534], ["Be", 0.8337, 0.9799, 0.7902], ["O", 0.7202, 0.543, 0.6163], ["O", 0.052, 0.7932, 0.3046], ["Be", 0.8038, 0.8175, 0.4799], ["O", 0.3378, 0.0421, 0.601], ["La", 0.8035, 0.3897, 0.498], ["O", 0.204, 0.4392, 0.3894], ["Be", 0.5196, 0.0087, 0.1471], ["O", 0.0632, 0.3692, 0.2169], ["Be", 0.7804, 0.1951, 0.7343], ["O", 0.4787, 0.0452, 0.784], ["Be", 0.471, 0.3402, 0.4454], ["O", 0.7137, 0.8237, 0.034], ["Be", 0.047, 0.9203, 0.3849], ["O", 0.3931, 0.722, 0.9847], ["Be", 0.8292, 0.5903, 0.3255], ["Be", 0.1858, 0.8706, 0.0873], ["O", 0.3523, 0.7201, 0.5159], ["Be", 0.611, 0.1955, 0.563], ["Be", 0.3295, 0.0526, 0.0518], ["Be", 0.8029, 0.1629, 0.9478], ["Be", 0.1347, 0.7327, 0.2061], ["O", 0.2259, 0.4558, 0.615], ["O", 0.3619, 0.6045, 0.7388], ["Be", 0.3697, 0.8145, 0.0916], ["O", 0.1321, 0.9034, 0.4992], ["O", 0.5049, 0.2874, 0.3202], ["Be", 0.9297, 0.3962, 0.7271], ["Be", 0.2456, 0.4102, 0.9207], ["O", 0.1424, 0.5932, 0.2331], ["O", 0.9759, 0.483, 0.6075], ["O", 0.3002, 0.9208, 0.0051], ["O", 0.6029, 0.4137, 0.8287], ["O", 0.6558, 0.6846, 0.8655], ["La", 0.2429, 0.75, 0.8469], ["O", 0.2907, 0.4705, 0.032], ["Be", 0.4233, 0.9615, 0.679], ["Be", 0.1937, 0.0058, 0.9448], ["Be", 0.6704, 0.8677, 0.6585], ["La", 0.334, 0.6383, 0.3311], ["O", 0.9386, 0.4712, 0.841], ["La", 0.0632, 0.539, 0.0406], ["La", 0.8612, 0.6619, 0.7758], ["Be", 0.6098, 0.2098, 0.3576], ["Be", 0.993, 0.1137, 0.5926], ["O", 0.6923, 0.8962, 0.4277], ["O", 0.3494, 0.2719, 0.5097], ["O", 0.4911, 0.8684, 0.1301], ["O", 0.0302, 0.0526, 0.3231], ["O", 0.1042, 0.9875, 0.0576], ["O", 0.7571, 0.7768, 0.6102], ["La", 0.3515, 0.3548, 0.1901], ["Be", 0.6051, 0.9775, 0.4872], ["La", 0.6584, 0.8011, 0.2341], ["O", 0.3336, 0.367, 0.8143], ["O", 0.7336, 0.2798, 0.9464], ["O", 0.5386, 0.6857, 0.3756], ["O", 0.7012, 0.9402, 0.765], ["La", 0.1139, 0.2225, 0.3983], ["O", 0.9193, 0.8845, 0.8473], ["La", 0.064, 0.1871, 0.0886], ["O", 0.6602, 0.1575, 0.6799], ["Be", 0.9107, 0.7684, 0.29], ["Be", 0.6771, 0.6673, 0.5966], ["La", 0.2335, 0.1792, 0.7425], ["O", 0.5904, 0.3245, 0.529], ["Be", 0.7229, 0.6903, 0.9839], ["La", 0.6741, 0.3761, 0.1683], ["O", 0.2164, 0.1897, 0.2185], ["Be", 0.6028, 0.0351, 0.7161], ["O", 0.871, 0.656, 0.983], ["O", 0.9175, 0.1962, 0.5142], ["O", 0.7393, 0.2542, 0.3242], ["O", 0.3951, 0.0747, 0.1646], ["O", 0.0636, 0.3247, 0.7298], ["O", 0.0214, 0.7643, 0.6574], ["O", 0.1496, 0.9749, 0.8226], ["La", 0.5203, 0.4763, 0.656], ["O", 0.5622, 0.9426, 0.6098], ["Be", 0.024, 0.9452, 0.7792], ["Be", 0.572, 0.5601, 0.3252], ["Be", 0.3998, 0.7174, 0.6524], ["Be", 0.2188, 0.0072, 0.5211], ["O", 0.9406, 0.4881, 0.3521], ["O", 0.3835, 0.8339, 0.729], ["O", 0.8361, 0.1142, 0.8284], ["O", 0.9228, 0.8957, 0.4742], ["Be", 0.2716, 0.4925, 0.7435], ["Be", 0.4864, 0.7121, 0.4929], ["O", 0.2678, 0.1321, 0.9599], ["Be", 0.0657, 0.4075, 0.8428], ["O", 0.8726, 0.4525, 0.1265], ["O", 0.4229, 0.4734, 0.4622], ["Be", 0.0092, 0.8948, 0.5825], ["O", 0.1677, 0.521, 0.839], ["O", 0.504, 0.3403, 0.0584], ["O", 0.8066, 0.3295, 0.7237], ["Be", 0.3044, 0.0938, 0.2656], ["Be", 0.3555, 0.1357, 0.4974], ["O", 0.2904, 0.0735, 0.3978], ["Be", 0.8197, 0.5868, 0.1018], ["O", 0.5965, 0.1121, 0.4585], ["O", 0.8491, 0.7002, 0.4103], ["La", 0.0476, 0.6694, 0.4936], ["O", 0.1319, 0.1245, 0.5745], ["La", 0.5192, 0.2231, 0.9015], ["La", 0.9182, 0.865, 0.0508], ["La", 0.55, 0.8707, 0.9167], ["Be", 0.6986, 0.0607, 0.098], ["La", 0.4977, 0.5453, 0.9712], ["La", 0.8237, 0.0562, 0.3527], ["O", 0.6417, 0.0297, 0.2164], ["Be", 0.2943, 0.4159, 0.498], ["O", 0.83, 0.0971, 0.0644], ["O", 0.8612, 0.6639, 0.207], ["Be", 0.096, 0.4238, 0.6383], ["Be", 0.7319, 0.365, 0.8397], ["O", 0.703, 0.518, 0.3318], ["O", 0.4807, 0.5287, 0.2275], ["O", 0.6785, 0.5849, 0.0766], ["Be", 0.1081, 0.4762, 0.3005], ["O", 0.543, 0.6904, 0.6101], ["O", 0.9641, 0.001, 0.6694], ["O", 0.2633, 0.8011, 0.1898], ["O", 0.8488, 0.8854, 0.2409], ["O", 0.5885, 0.0615, 0.0151], ["Be", 0.9403, 0.4257, 0.2353]]}, "run_times": ["r²SCAN and HSE06 on the channel's crystal in our DFT code (4 atoms): 11 s on 16 vCPUs (Intel Xeon).", "melt, quench and vibrations of the glass with PET-MAD, 6 runs (129 atoms): 2,774 to 3,009 s each on 4 vCPUs (AMD EPYC).", "r²SCAN relaxation of the glass in our DFT code, 6 runs (129 atoms): 213 to 464 s each on 16 vCPUs (AMD EPYC, Intel Xeon).", "levels of the glass in our DFT code, once with HSE06 and twice with dielectric-dependent PBE0, 6 runs (129 atoms): 229 to 921 s each on 16 vCPUs (AMD EPYC, Intel Xeon).", "melt and quench of the insulator on the channel with PET-MAD, 10 runs (306 atoms): 874 to 2,313 s each on 16 vCPUs (AMD EPYC, Intel Xeon).", "r²SCAN relaxation of the stack in our DFT code, 10 runs (396 atoms): 317 to 1,537 s each on 16 vCPUs (AMD EPYC, Intel Xeon)."]}